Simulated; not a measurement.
{"subject": "Diffusion of one W adatom on graphene under 1.5% of biaxial tension", "series": ["Adatoms on graphene under 1.5% of biaxial tension, in which the adatom changes", "W adatoms on graphene, under strain, in which the biaxial strain changes"], "substrate": "The cell has C₅₀ and one adatom, in 12.46 × 12.46 Å at 60°, and is 15.5 Å high. The sheet is free-standing, with no atom held, and its unstrained r²SCAN+rVV10 lattice constant is 2.455 Å. The clean slab was relaxed in each semilocal method, also from one random shake, which found nothing lower by over 0.02 eV.", "method": {"r²SCAN+rVV10": "Plane-wave PAW in our DFT code, with a cutoff of 450 eV (the middle of a smooth one), 4 × 4 k-points centred on Γ, Gaussian smearing of 0.05 eV extrapolated to zero, and a dipole correction. Spin is collinear, with a free moment. Each site and saddle is converged to 0.03 eV/Å on DFT's own forces, and each saddle's DFT curvature along its path is negative or nearly zero, unless a doubt says otherwise. Forces had an SCF tolerance of 1e-6 eV an atom, which is looser than the default. Each energy had the default, and the program's search for lower electronic states.", "rev-vdW-DF2": "Converged in the same way at its own lattice constant (+0.4%), with a cutoff of 420 eV. r²SCAN+rVV10's points didn't give its barriers, so it had a search of its own, from those paths.", "PBEsol": "Converged in the same way at its own lattice constant (+0.2%), with a cutoff of 420 eV. It had a search of its own, from r²SCAN+rVV10's paths. Its search took in a site that another search had found, and that proved lower in this method.", "search": "The learned potential PET-MAD-S v1.6.0 and then PET-OMat-S v1.0.0, corrected to this case's 24 r²SCAN+rVV10 points, proposed the structures. From 4 unlike places it found 2 sites and traced 2 paths between sites. Exchange with the surface's atoms isn't covered. Every energy here is DFT's, but which sites a saddle joins, and the stability of each point in other directions, rest on that corrected potential.", "left_out": "The energies have no zero-point or thermal part, and no spin–orbit coupling. The cell is neutral, and the surface has no defects but those named."}, "known_errors": ["Against 87 measured barriers on flat faces, mostly of metals, r²SCAN+rVV10's median error is 26% (0.08 eV), more often too high than too low, which misses our mark of 20%. Between cases that share an adatom or a substrate and differ by over 0.1 eV, it has the right order in 169 of 186 pairs, with a mean error of 47% of the mean difference. The measurements have errors too, and those of different laboratories sometimes differ severalfold. Only 9 of them aren't on metals (Ge(001), Si(001), TiO2(110), graphene), and there the median error is 31% (0.09 eV), or 26% in PBEsol.", "Against 26 measured adsorption energies of metal atoms, nearly all on metals, r²SCAN+rVV10's median error is 26% (0.53 eV; always guessing the measured median gives 15%), and it binds too strongly in 21. That misses our mark of 10%.", "A harder search from other starts, begun on another potential, was made for 10 random cases of this sort. It changed 1 of 8 barriers by over 0.03 eV (+0.03 eV), and 1 more had a value in only one of the searches. Rearranged structures are only met by chance, and it met one over 0.1 eV below the usual search's lowest in none of those cases. In one its lowest site was 0.4 eV (15%) higher.", "In 5 random cases on sheets, a wider cell changed barriers by a mean of 0.01 eV (2% of their mean size) and at most 0.02 eV, and adsorption energies by a mean of 0.03 eV (1% of their mean size) and at most 0.08 eV. In 1 case the larger cell gave no barrier."], "meanings": "An adsorption energy is from the clean slab and the free atom, and is negative where the atom binds. A barrier for hopping is the highest saddle on the lowest route that was found from the adatom's lowest site to a copy of it, less that site's energy. A structure counts as rearranged, and not as a site, if an atom of the slab has left its place, or if the adatom lies over 2 Å below where it would touch the slab from above (by covalent radii).", "doubts": ["Some of these results are doubtful; see the notes after them."], "energies_eV": {"barrier for hopping, in the easiest direction": {"r²SCAN+rVV10": 0.012, "rev-vdW-DF2": 0.154, "PBEsol": 0.397}, "adsorption energy": {"r²SCAN+rVV10": -0.673, "rev-vdW-DF2": -0.94, "PBEsol": -1.276}}, "agreement_between_methods": ["The barrier for hopping spans 0.385 eV among these 3 methods, or 205% of their mean size.", "The adsorption energy spans 0.603 eV among these 3 methods, or 63% of their mean size.", "They agree on the sign of each energy that more than one of them gives."], "second_code": "r²SCAN+rVV10 single points in VASP, on our DFT code's structures in that functional, at 600 eV and with its own PAW datasets, put the barrier for hopping in the easiest direction at 0.013 eV. That is +0.001 eV (+11%) from our DFT code's, and VASP's largest force on a free atom is 0.02 eV/Å.", "rates_per_second": {"about": "At 25, 100, 250 and 400 °C, for crossing one copy of that saddle from the site that its barrier counts from, by transition-state theory with no tunnelling or recrossing. The prefactors haven't been checked against measurements, and an error of 0.1 eV in a barrier changes a rate 49-fold at 25 °C and 5.6-fold at 400 °C.", "hopping, in the easiest direction": {"prefactor": "6.2e12, 7.8e12, 1.1e13, 1.4e13 (assumed to be kT/h, so these rates may be tenfold off or more)", "note": "The barrier is under 3 kT from 25 °C in r²SCAN+rVV10, and from 400 °C in rev-vdW-DF2. The motion is then no longer by separate hops, and the rate is only a scale.", "r²SCAN+rVV10": "3.9e12, 5.4e12, 8.4e12, 1.1e13", "rev-vdW-DF2": "1.5e10, 6.5e10, 3.6e11, 9.9e11", "PBEsol": "1.2e6, 3.4e7, 1.6e9, 1.5e10", "fastest_over_slowest": "3.2e6, 1.6e5, 5.1e3, 7.6e2"}}, "routes_in_r²SCAN+rVV10": {"barrier for hopping, in the easiest direction": "Routes of this height span the whole plane. On the corrected potential one of them has 2 moves, of 1.3 and 1.2 Å, and advances by (1.2, 2.2) Å."}, "sites_and_saddles_in_r²SCAN+rVV10": {"lowest site": {"place": "a bond's middle", "nearest_neighbours_A": "2 C at 2.37", "height_over_the_clean_slab's_outermost_atom_A": 2.31, "most_displaced_atom_of_the_slab": "C, by 0.05 Å", "adatom's_Bader_charge_e": 0.41, "adatom's_Hirshfeld_moment_muB": 4.95, "cell's_moment_muB": 5.82, "change_in_the_work_function_eV": -0.24, "atoms_around_the_adatom_A": "W 0.00 0.00 0.00; C 0.00 0.73 -2.26; C 0.00 -0.73 -2.26; C -1.26 1.45 -2.30; C 1.26 1.45 -2.30; C -1.26 -1.45 -2.30; C 1.26 -1.45 -2.30; C -2.50 0.72 -2.31; C 2.50 0.72 -2.31; C -2.50 -0.72 -2.31; C 2.50 -0.72 -2.31; C -1.25 2.88 -2.31; C 1.25 2.88 -2.31; C -1.25 -2.88 -2.31; C 1.25 -2.88 -2.31"}, "saddle of the hop": {"energy_over_the_lowest_site_eV": 0.012, "place": "the site above C", "nearest_neighbours_A": "1 C at 2.31, 1 C at 2.69", "height_over_the_clean_slab's_outermost_atom_A": 2.37, "most_displaced_atom_of_the_slab": "C, by 0.06 Å", "adatom's_Bader_charge_e": 0.37, "adatom's_Hirshfeld_moment_muB": 5.06, "cell's_moment_muB": 6.0, "change_in_the_work_function_eV": -0.17, "adatom's_rough_share_of_the_motion_along_the_path": 0.97, "atoms_around_the_adatom_A": "W 0.00 0.00 0.00; C -0.02 -0.13 -2.31; C -0.02 1.32 -2.34; C 1.24 -0.86 -2.35; C -1.28 -0.86 -2.35; C 1.23 2.03 -2.36; C -1.27 2.03 -2.36; C 2.48 -0.13 -2.37; C -2.52 -0.13 -2.36; C 1.24 -2.30 -2.36; C -1.27 -2.30 -2.36; C 2.48 1.31 -2.37; C -2.51 1.31 -2.37; C -0.02 -3.01 -2.37"}}, "in_the_other_searches": {"rev-vdW-DF2": {"lowest site": {"place": "a hexagon's centre", "nearest_neighbours_A": "1 C at 2.23, 5 C at 2.24", "size_of_the_adatom's_moment_muB": 0.04}, "saddle of the easiest hop": {"place": "0.3 Å from a hexagon's centre", "nearest_neighbours_A": "2 C at 2.35, 2 C at 2.53, 2 C at 2.69", "size_of_the_adatom's_moment_muB": 4.37}}, "PBEsol": {"lowest site": {"place": "a hexagon's centre", "nearest_neighbours_A": "6 C at 2.19", "size_of_the_adatom's_moment_muB": 0.06}, "saddle of the easiest hop": {"place": "a bond's middle", "nearest_neighbours_A": "2 C at 2.25", "size_of_the_adatom's_moment_muB": 4.52}}}, "clean_surface": {"work_function_eV": {"r²SCAN+rVV10": 4.4, "rev-vdW-DF2": 4.52, "PBEsol": 4.44}}, "free_atom": {"moment_muB": {"r²SCAN+rVV10": 6.0, "rev-vdW-DF2": 6.0, "PBEsol": 6.0}, "note": "Each is that method's lowest state, while the real atom has 4 unpaired electrons (by ASE's table)."}, "notes_on_the_results": {"doubts": ["In rev-vdW-DF2 and PBEsol the spin differs between a site and its saddle. The barrier assumes that it changes freely, and a crossing of the two states elsewhere on the path could lie higher.", "The methods give the adatom unlike spins at its lowest site, with 5.0 μB in r²SCAN+rVV10, 0.0 μB in rev-vdW-DF2 and 0.1 μB in PBEsol."]}, "run_times": ["r²SCAN+rVV10 scan of a sheet's lattice constant in our DFT code (2 atoms): 6 s on 8 vCPUs (AMD EPYC).", "r²SCAN+rVV10 relaxation of a clean slab in our DFT code (50 atoms): 68 s on 16 vCPUs (AMD EPYC).", "search for sites and paths on the learned potential PET-MAD-S v1.6.0 (51 atoms): 95 s on 8 vCPUs (AMD EPYC).", "r²SCAN+rVV10 single points that steer the search in our DFT code, 5 runs (51 atoms): 105 to 237 s each on 16 vCPUs (AMD EPYC, AMD EPYC 9755, Intel Xeon).", "search for sites and paths on the learned potential PET-OMat-S v1.0.0, corrected to the DFT points so far, 12 runs (51 atoms): 49 to 372 s each on 8 vCPUs (AMD EPYC, Intel Xeon).", "r²SCAN+rVV10 points that settle a minimum, and its search for lower states, in our DFT code, 2 runs (51 atoms): 128 to 1,540 s each on 16 vCPUs (AMD EPYC, Intel Xeon).", "r²SCAN+rVV10 points that settle a saddle, and its search for lower states, in our DFT code, 2 runs (51 atoms): 245 to 875 s each on 16 vCPUs (AMD EPYC).", "r²SCAN+rVV10 single point of a clean slab, with the search for lower states, in our DFT code (50 atoms): 101 s on 16 vCPUs (AMD EPYC 9755).", "r²SCAN+rVV10 states of a free atom in our DFT code (1 atoms): 31 s on 8 vCPUs (AMD EPYC).", "r²SCAN+rVV10 single points for the adatom's vibrations in our DFT code, 2 runs (51 atoms): 284 to 351 s each on 16 vCPUs (AMD EPYC 9755).", "rev-vdW-DF2 scan of a sheet's lattice constant in our DFT code (2 atoms): 8 s on 8 vCPUs (AMD EPYC).", "rev-vdW-DF2 relaxation of a clean slab in our DFT code, 2 runs (50 atoms): 16 to 92 s each on 16 vCPUs (AMD EPYC, AMD EPYC 9755).", "rev-vdW-DF2 single point of a clean slab, with the search for lower states, in our DFT code (50 atoms): 80 s on 16 vCPUs (AMD EPYC 9755).", "rev-vdW-DF2 states of a free atom in our DFT code (1 atoms): 30 s on 8 vCPUs (AMD EPYC).", "rev-vdW-DF2 points that settle a minimum, and its search for lower states, in our DFT code, 2 runs (51 atoms): 122 to 462 s each on 16 vCPUs (AMD EPYC, Intel Xeon).", "rev-vdW-DF2 points that settle a saddle, and its search for lower states, in our DFT code, 3 runs (51 atoms): 106 to 897 s each on 16 vCPUs (AMD EPYC, Intel Xeon).", "rev-vdW-DF2 single points that steer the search in our DFT code, 3 runs (51 atoms): 67 to 180 s each on 16 vCPUs (AMD EPYC 9755).", "PBEsol scan of a sheet's lattice constant in our DFT code (2 atoms): 5 s on 8 vCPUs (AMD EPYC).", "PBEsol relaxation of a clean slab in our DFT code, 2 runs (50 atoms): 7 to 94 s each on 16 vCPUs (AMD EPYC, AMD EPYC 9755).", "PBEsol single point of a clean slab, with the search for lower states, in our DFT code (50 atoms): 57 s on 16 vCPUs (AMD EPYC 9755).", "PBEsol states of a free atom in our DFT code (1 atoms): 13 s on 8 vCPUs (AMD EPYC).", "PBEsol points that settle a minimum, and its search for lower states, in our DFT code (51 atoms): 110 s on 16 vCPUs (AMD EPYC).", "PBEsol points that settle a saddle, and its search for lower states, in our DFT code (51 atoms): 133 s on 16 vCPUs (AMD EPYC).", "r²SCAN+rVV10 points that settle a minimum, and its search for lower states, in our DFT code (51 atoms): 47 s on one H100.", "PBEsol points that settle a minimum, and its search for lower states, in our DFT code (51 atoms): 51 s on one H100.", "PBEsol single points that steer the search in our DFT code (51 atoms): 15 s on one H100.", "PBEsol points that settle a saddle, and its search for lower states, in our DFT code (51 atoms): 27 s on one H100."]}